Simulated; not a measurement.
{"material": "amorphous SiO₂/largely crystalline HfO₂ with an oxide layer of 75% Mg and 25% Li", "family": "dipole layers between amorphous silica and largely crystalline hafnia", "design": {"dopant": "Mg", "codopant": "Li", "share": 25}, "added_cations_1e14_per_cm2": {"Li": 1.81, "Mg": 5.44}, "method": "Learned potentials made this structure. NEP89 quenched the two films, and PET-MAD relaxed them, and then, with every mass set to 25 u, melted the middle of the stack at 5000 K, held it at 3200 K for 4.5 ps, cooled it to 1400 K in 9 ps and then to 100 K, and relaxed it. r²SCAN at 500 eV (PAW, Γ point, dipole correction) then relaxed it for up to 12 steps, towards 0.12 eV/Å. Atoms tagged 0 stayed where the potentials put them, and those tagged 2 moved as one body. The undoped stacks' and crystalline oxides' values were calculated beforehand in the DFT code, with the same PAW files. A threshold shift is the vacuum step of a blank, which is the same stack with a layer of HfO₂, less this stack's.", "check_against_measurements": "This method missed its check: for six elements, differences between mean shifts were 0.32 V off, where 0.25 was allowed and predicting no change gives 0.44. That supports a large change's direction, and not its size. The other quantities are unchecked. No measured shift was compared for Li.", "limits": "There is no silicon channel, gate metal or fixed charge, and the layer was put at the interface by hand. The potentials have no explicit long-range electrostatics. PET-MAD's energies favour large dipoles more than r²SCAN's do, so it probably exaggerates differences between layers. The slab's free faces can set its gap. The melt's height is fixed by an assumed volume for each oxide, which the added thickness mostly repeats.", "note": "This is one small glass. Its step scatters from glass to glass by 0.6 to 1.2 V, depending on the layer, so only the mean of many is a prediction. A state's shares are as the DFT code divides it among the atoms, and another division would give other shares.", "zero_of_the_shifts": "The blank only adds HfO₂ to HfO₂, which should shift nothing, yet its vacuum step lies 0.26 ± 0.05 V from that of the stack with no layer, for an unknown cause. So the zero of these shifts is unsure by about that much, and those from the blank were mostly more negative than the measured ones.", "threshold_shift_of_all_cells_V": {"mean": -0.521, "standard_error": 0.086, "cells": 126, "mean_from_the_stack_with_no_layer": -0.262}, "r2SCAN": {"vacuum_step_hafnia_less_silica_eV": -1.286, "slab_gap_eV": 3.766, "highest_filled_state_shares": {"O": 0.94, "Si": 0.04, "Hf": 0.0, "Mg": 0.02, "Li": 0.0}, "lowest_empty_state_shares": {"O": 0.42, "Si": 0.01, "Hf": 0.56, "Mg": 0.01, "Li": 0.0}, "threshold_shift_V": -0.62, "largest_force_left_eV_per_angstrom": 0.08, "dopants": {"Li": {"effective_coordination_number": 3.27, "oxygen_bond_angstrom": 1.922, "share_of_its_oxygens_on_Si": 0.88, "share_of_its_oxygens_on_Hf": 0.5}, "Mg": {"effective_coordination_number": 4.32, "oxygen_bond_angstrom": 2.02, "share_of_its_oxygens_on_Si": 0.43, "share_of_its_oxygens_on_Hf": 0.7}}, "Si_O_Si_bridges": 40, "oxygens_on_one_Si": 16, "O_O_bonds": 0}, "structure_from_the_learned_potentials": {"cell_angstrom": [10.5, 10.5, 28.0], "elements": "O O O O O Si O Si O O O O Si O Si O Si O Si O O O O Si O Si Si Si O Si O O O Si O Si Si O Si Si O O Si O O Si O Si O O O O O O O Si Si O O O O Si O O O O O O Si O O Si O Hf O O O O Hf Hf O O Hf O O Hf O O Hf O Hf O O O O O Hf O Hf O O O O O O O Hf O O O Hf Hf Hf O O Hf O Hf Hf O O O Hf Hf Hf O O O O O O Hf Hf Hf O O Hf O O O O O O Hf O Mg Li O Mg Mg O Mg Mg O O O O Mg Li", "tags": "000101110101011001100000000101101110000000101101110011000101111110111101122221211211221121212222121122221221211221121212221111222112111211111212111111111111111", "positions_angstrom": [[1.98, 3.914, 7.959], [7.871, 2.614, 8.076], [5.545, 5.747, 6.58], [5.376, 8.216, 10.495], [4.013, 0.08, 6.0], [0.315, 0.588, 11.892], [7.931, 3.666, 12.93], [2.338, 5.388, 10.978], [9.98, 6.447, 5.199], [10.418, 4.568, 13.349], [4.756, 4.007, 8.348], [7.3, 10.386, 12.098], [0.583, 4.335, 8.688], [7.446, 9.547, 9.639], [3.83, 8.105, 11.033], [0.914, 9.46, 8.938], [7.845, 2.907, 6.461], [10.182, 2.085, 12.286], [2.1, 10.376, 9.547], [8.814, 4.104, 5.94], [8.344, 1.584, 5.626], [6.611, 7.559, 8.258], [1.002, 4.284, 5.545], [5.262, 9.753, 6.616], [1.362, 9.98, 6.424], [8.335, 0.04, 6.148], [10.143, 5.045, 6.039], [9.531, 3.254, 13.194], [5.351, 8.254, 5.993], [5.003, 0.97, 14.139], [1.494, 2.186, 15.426], [2.798, 0.661, 8.252], [10.456, 7.103, 17.077], [8.197, 10.425, 10.787], [5.228, 9.801, 14.265], [9.176, 7.733, 5.837], [5.084, 4.227, 6.779], [10.095, 8.07, 7.134], [2.203, 3.553, 6.37], [0.196, 9.522, 7.489], [6.27, 3.27, 6.211], [4.989, 9.603, 8.203], [4.068, 8.523, 14.245], [9.394, 0.018, 7.403], [8.465, 1.37, 10.18], [7.123, 3.987, 11.447], [2.123, 1.965, 6.065], [1.104, 5.636, 13.823], [9.72, 10.04, 11.278], [5.958, 2.936, 11.132], [6.756, 10.362, 6.488], [8.835, 9.25, 5.219], [2.006, 4.984, 14.984], [6.521, 1.518, 14.167], [10.26, 2.956, 8.861], [2.582, 0.539, 6.653], [6.294, 7.138, 6.71], [3.083, 9.388, 10.388], [7.734, 7.048, 6.029], [3.952, 1.328, 12.984], [8.386, 3.913, 10.405], [0.058, 2.795, 15.874], [0.541, 7.086, 14.284], [1.91, 5.86, 12.443], [1.475, 0.857, 10.721], [10.331, 5.324, 7.641], [3.356, 4.145, 11.006], [1.022, 5.1, 10.058], [8.75, 2.708, 9.387], [6.408, 5.406, 11.288], [3.7, 4.014, 5.962], [6.097, 8.8, 9.15], [9.143, 9.554, 14.746], [1.706, 7.313, 21.274], [5.203, 0.63, 22.801], [10.455, 0.944, 20.975], [5.202, 3.438, 22.739], [5.581, 4.833, 18.222], [8.706, 2.063, 21.269], [3.29, 8.786, 18.804], [8.686, 2.256, 19.207], [1.703, 0.631, 22.796], [6.96, 3.349, 15.133], [5.199, 2.351, 19.148], [5.207, 8.691, 22.747], [5.206, 7.314, 21.278], [1.824, 7.488, 19.047], [3.515, 5.646, 17.179], [3.456, 9.979, 22.373], [1.573, 10.005, 19.015], [10.457, 9.981, 22.371], [6.978, 7.295, 17.151], [3.455, 0.945, 20.981], [8.706, 5.878, 22.799], [5.2, 5.877, 22.801], [6.959, 8.722, 20.796], [0.55, 9.022, 14.779], [10.455, 6.197, 20.979], [7.387, 9.507, 13.854], [5.133, 7.954, 19.063], [1.704, 5.877, 22.794], [3.455, 6.198, 20.979], [1.702, 3.438, 22.734], [6.954, 6.198, 20.986], [9.325, 2.693, 14.757], [3.448, 3.467, 20.784], [10.452, 4.727, 22.363], [2.695, 9.21, 14.712], [10.455, 8.718, 20.793], [8.746, 7.422, 19.096], [3.627, 4.167, 18.682], [3.451, 4.727, 22.365], [5.204, 2.063, 21.272], [1.612, 4.648, 18.67], [3.315, 2.689, 17.39], [6.956, 9.98, 22.377], [4.657, 7.379, 15.202], [1.704, 2.062, 21.265], [5.114, 1.363, 17.438], [1.708, 8.689, 22.743], [8.704, 3.439, 22.738], [10.45, 3.468, 20.78], [10.391, 3.476, 18.705], [7.084, 8.692, 18.629], [0.034, 8.671, 18.491], [8.88, 9.777, 18.313], [6.953, 3.472, 20.786], [6.955, 0.948, 20.987], [8.707, 8.69, 22.751], [8.749, 4.746, 18.63], [3.941, 8.109, 12.645], [6.953, 4.728, 22.37], [1.774, 0.916, 17.576], [5.409, 5.918, 16.461], [6.953, 2.397, 16.881], [8.71, 0.632, 22.798], [8.702, 6.143, 17.304], [3.633, 10.435, 17.625], [6.441, 10.406, 17.783], [7.544, 5.096, 15.934], [10.457, 4.252, 16.606], [3.464, 8.721, 20.791], [0.794, 9.723, 16.678], [8.706, 7.317, 21.279], [10.2, 1.824, 17.152], [3.223, 3.426, 15.489], [2.383, 0.74, 14.08], [0.9, 10.432, 13.241], [5.012, 4.728, 10.03], [8.325, 1.025, 17.746], [1.436, 2.087, 19.139], [7.053, 3.597, 18.83], [4.163, 2.482, 11.506], [5.174, 4.21, 15.237], [3.26, 6.68, 10.449], [7.179, 7.762, 13.399], [4.316, 1.532, 15.487], [1.515, 5.717, 16.931], [6.549, 7.085, 11.892]]}, "structure_after_r2SCAN": {"cell_angstrom": [10.5, 10.5, 28.0], "elements": "O O O O O Si O Si O O O O Si O Si O Si O Si O O O O Si O Si Si Si O Si O O O Si O Si Si O Si Si O O Si O O Si O Si O O O O O O O Si Si O O O O Si O O O O O O Si O O Si O Hf O O O O Hf Hf O O Hf O O Hf O O Hf O Hf O O O O O Hf O Hf O O O O O O O Hf O O O Hf Hf Hf O O Hf O Hf Hf O O O Hf Hf Hf O O O O O O Hf Hf Hf O O Hf O O O O O O Hf O Mg Li O Mg Mg O Mg Mg O O O O Mg Li", "tags": "000101110101011001100000000101101110000000101101110011000101111110111101122221211211221121212222121122221221211221121212221111222112111211111212111111111111111", "positions_angstrom": [[1.98, 3.914, 7.959], [7.871, 2.614, 8.076], [5.545, 5.747, 6.58], [5.36, 8.234, 10.48], [4.013, 0.08, 6.0], [0.238, 0.657, 11.806], [7.801, 3.708, 12.819], [2.285, 5.429, 10.954], [9.98, 6.447, 5.199], [10.26, 4.64, 13.212], [4.756, 4.007, 8.348], [7.248, 10.352, 12.041], [0.583, 4.335, 8.688], [7.428, 9.59, 9.575], [3.804, 8.117, 10.986], [0.914, 9.46, 8.938], [7.845, 2.907, 6.461], [10.101, 2.155, 12.176], [2.082, 10.394, 9.538], [8.814, 4.104, 5.94], [8.344, 1.584, 5.626], [6.611, 7.559, 8.258], [1.002, 4.284, 5.545], [5.262, 9.753, 6.616], [1.362, 9.98, 6.424], [8.335, 0.04, 6.148], [10.143, 5.045, 6.039], [9.398, 3.305, 13.078], [5.351, 8.254, 5.993], [4.844, 0.968, 13.99], [1.301, 2.196, 15.268], [2.798, 0.661, 8.252], [10.204, 7.11, 16.935], [8.149, 10.464, 10.738], [5.086, 9.809, 14.191], [9.176, 7.733, 5.837], [5.084, 4.227, 6.779], [10.095, 8.07, 7.134], [2.203, 3.553, 6.37], [0.196, 9.522, 7.489], [6.27, 3.27, 6.211], [4.989, 9.603, 8.203], [3.912, 8.553, 14.171], [9.394, 0.018, 7.403], [8.363, 1.449, 10.212], [7.044, 4.058, 11.336], [2.123, 1.965, 6.065], [0.94, 5.693, 13.718], [9.684, 10.088, 11.162], [5.872, 3.02, 11.035], [6.756, 10.362, 6.488], [8.835, 9.25, 5.219], [1.806, 5.016, 14.886], [6.35, 1.536, 14.035], [10.26, 2.956, 8.861], [2.582, 0.539, 6.653], [6.294, 7.138, 6.71], [3.064, 9.413, 10.373], [7.734, 7.048, 6.029], [3.843, 1.281, 12.785], [8.344, 3.992, 10.337], [-0.129, 2.794, 15.734], [0.361, 7.141, 14.156], [1.82, 5.941, 12.388], [1.439, 0.904, 10.674], [10.331, 5.324, 7.641], [3.275, 4.17, 10.992], [0.975, 5.138, 10.037], [8.737, 2.746, 9.384], [6.351, 5.487, 11.186], [3.7, 4.014, 5.962], [6.091, 8.803, 9.137], [9.0, 9.657, 14.693], [1.437, 7.327, 21.11], [4.935, 0.644, 22.637], [10.187, 0.958, 20.811], [4.934, 3.452, 22.575], [5.344, 4.816, 18.088], [8.438, 2.077, 21.104], [3.036, 8.77, 18.635], [8.432, 2.259, 19.033], [1.435, 0.645, 22.632], [6.748, 3.392, 14.98], [4.942, 2.343, 18.988], [4.938, 8.705, 22.583], [4.938, 7.328, 21.114], [1.554, 7.494, 18.899], [3.278, 5.701, 17.091], [3.188, 9.993, 22.209], [1.334, 10.014, 18.885], [10.189, 9.995, 22.207], [6.72, 7.306, 17.012], [3.186, 0.959, 20.817], [8.437, 5.892, 22.634], [4.932, 5.891, 22.637], [6.691, 8.736, 20.632], [0.391, 9.073, 14.649], [10.187, 6.211, 20.815], [7.247, 9.53, 13.822], [4.878, 7.961, 18.911], [1.435, 5.891, 22.63], [3.186, 6.212, 20.814], [1.433, 3.452, 22.57], [6.686, 6.212, 20.822], [9.155, 2.713, 14.613], [3.18, 3.481, 20.62], [10.184, 4.741, 22.199], [2.537, 9.254, 14.598], [10.186, 8.732, 20.629], [8.48, 7.443, 18.943], [3.373, 4.169, 18.544], [3.183, 4.741, 22.201], [4.936, 2.077, 21.108], [1.366, 4.656, 18.538], [3.088, 2.711, 17.222], [6.688, 9.994, 22.213], [4.445, 7.402, 15.136], [1.436, 2.076, 21.101], [4.886, 1.383, 17.268], [1.44, 8.703, 22.578], [8.436, 3.453, 22.573], [10.182, 3.482, 20.616], [10.146, 3.485, 18.547], [6.826, 8.71, 18.472], [-0.214, 8.685, 18.34], [8.636, 9.78, 18.126], [6.685, 3.486, 20.622], [6.687, 0.962, 20.823], [8.438, 8.704, 22.586], [8.509, 4.757, 18.467], [3.858, 8.1, 12.588], [6.685, 4.742, 22.206], [1.561, 0.916, 17.456], [5.168, 5.916, 16.356], [6.725, 2.42, 16.712], [8.442, 0.646, 22.634], [8.451, 6.171, 17.166], [3.419, 10.463, 17.528], [6.207, 10.418, 17.597], [7.328, 5.109, 15.795], [10.258, 4.244, 16.468], [3.196, 8.735, 20.627], [0.629, 9.704, 16.552], [8.438, 7.331, 21.115], [9.998, 1.818, 17.001], [3.003, 3.447, 15.332], [2.264, 0.784, 14.005], [0.772, 10.501, 13.166], [4.903, 4.821, 10.002], [8.097, 1.034, 17.563], [1.204, 2.108, 18.987], [6.822, 3.592, 18.667], [4.088, 2.46, 11.326], [4.947, 4.217, 15.106], [3.247, 6.685, 10.393], [7.108, 7.769, 13.409], [4.082, 1.52, 15.303], [1.279, 5.739, 16.823], [6.548, 7.128, 11.858]]}, "run_times": ["melt and quench of 2 cells with the learned potential PET-MAD, 64 runs (159 atoms): 2,486 to 4,878 s each on 4 vCPUs (AMD EPYC, Intel Xeon).", "r²SCAN relaxation, 127 runs (159 atoms): 87 to 1,360 s each on 16 vCPUs (AMD EPYC, Intel Xeon).", "HSE06 single point, 4 runs (159 atoms): 569 to 758 s each on 16 vCPUs (Intel Xeon)."]}